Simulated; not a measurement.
{"formula": "MgZnSeS", "space_group": "P3m1", "property": "point defect", "of": {"defect": "interstitial H"}, "method": {"name": "r²SCAN supercell at one k-point, searched from several starting structures in PBEsol, corrected for its size, and set against HSE06's band edges", "program": "VASP 6.6.1, with our DFT code for the band edges and the permittivity, and pydefect 0.10.1 for the correction", "known_error": "Hydrogen's levels were 0.07 eV from measured ones on average in eight semiconductors; formation energies were 0.5 eV off for Schottky and Frenkel pairs, nearly all in halides, and a like calculation of neutral oxygen vacancies was 0.8 eV off."}, "notes": ["Charges from +1 to −1 were calculated, in a supercell of 48 atoms whose images lie 10.4 Å apart. There, at one mean-value k-point, away from Γ, VASP relaxed eleven defect structures with PBEsol, and then, with r²SCAN, the best at each charge that the defect held. A relaxation stops, often at its first step in the second functional, once it is predicted to gain under 4 meV more in the first or 8 meV in the second, and that gain is counted. One that runs out of steps may have up to 50 meV left. The size correction (after Kumagai and Oba) uses a static permittivity of 7.8 to 8.2 by axis.", "Only its likeliest places were calculated, so a lower one may have been missed. Only the nearest neighbours are listed, so longer bonds may be left out. HSE06 often makes so wide a gap too narrow, by a few tenths of an eV or, in the widest, by over 2 eV, so levels may lie further from one edge or both than is given, and one just inside the true gap may be missed. The edges' error also passes into the formation energies of charged states, and of those with a shallow or localised carrier.", "The remaining notes are on the crystal's structure and ground state.", "The gap in r²SCAN is typically 20 to 30% too narrow, by our tests."], "values": {"host_band_gap_eV": 2.86, "stable_charges": [1, -1], "transition_levels": [{"charges": "+1/-1", "above_valence_band_eV": 1.92, "below_conduction_band_eV": 0.94}], "formation_energy_with_fermi_level_at_valence_band_top_eV": {"+1": -0.03, "-1": 3.81}, "formation_energy_with_fermi_level_in_mid_gap_eV": 1.4, "growth_for_these_energies": {"favours_the_defect": "most", "chemical_potentials_from_elements_at_0_K_eV": {"H": -0.71}, "in_equilibrium_with": ["H₂ gas at 1000 K and 1 bar"]}}, "structure": {"cell": {"a": 3.995, "c": 6.586}, "sites": [["Mg", "1a", 0, 0, 0], ["Zn", "1b", "1/3", "2/3", 0.4793], ["Se", "1b", "1/3", "2/3", 0.8512], ["S", "1a", 0, 0, 0.3727]], "relaxed_in": "r²SCAN", "starting_structure": "a calculated one from the Open Quantum Materials Database"}, "ground_state": {"method": "r²SCAN", "program": "our DFT code", "energy_above_hull_meV_per_atom": 86, "magnetic_order": "none"}, "notes_on_the_results": {"notes": ["Aligned by the mean electrostatic potential, HSE06's valence-band top lies 0.37 eV below r²SCAN's, and its conduction-band bottom 0.18 eV above r²SCAN's, whose gap is 2.31 eV with the supercell's settings. Unless it is said below, a deep level stays put while those edges move, so its depth changes by that edge's shift.", "The level (+1/−1) takes more than one electron at once (negative U), and there the charge 0 lies 0.31 eV higher with its electron self-trapped (and its self-interaction taken out).", "At a charge of +1, it has 1 S at 1.36 Å, and one Zn atom has moved 0.9 Å away from it. At a charge of −1, it has 3 Mg at 1.98 Å.", "The following capture's numbers are only for information, and aren't settled, since one of its two states is never stable. At a charge of 0 the defect can capture a hole from the valence-band top, which frees 2.23 eV. The atoms then move, by 4.5 amu^½ Å in mass-weighted distance, and give 1.40 eV to phonons, so the emission peaks at 0.83 eV. Of that relaxation, 0.13 eV is the correction for the cell's size, mostly for the ions' polarisation beyond it. The motion and its forces are only those within the cell. By the forces that set off that motion, the phonons' mean energy is 131 meV, and so the Huang–Rhys factor is 11. That makes the band 1.01 eV wide at half its height in the cold, and 1.01 eV at 300 K. The two states' parabolas cross 0.12 eV up, which is the classical barrier to capture without light. Any error in HSE06's gap passes into these energies. This capture is at the level (+1/0), 2.23 eV above the valence-band top and 0.63 eV below the conduction-band bottom. That isn't among the levels above, since the state at a charge of 0 misses being stable by 0.31 eV where it comes nearest. In that state the electron traps itself. 35% of its orbital is on one S, with 23% on one Zn and 14% on one H nearby. The S's bond to H, of 1.36 Å, lengthens by 0.33 Å, its 2 bonds to Zn, of 2.48 Å, shorten by 0.10 Å, and its bond to Mg, of 2.53 Å, shortens by 0.09 Å. The S moves 0.21 Å relative to those neighbours. Of the atoms that hold it, one H and one Zn close from 2.47 to 1.71 Å.", "With the Fermi level at the valence-band top, the formation energy is 2.20 eV at a charge of 0. By these runs that charge is never stable.", "H₂ is taken as no richer than at 1000 K and 1 bar, and all else is at 0 K. Steam and hydrogen's other gaseous compounds are counted only as solids at 0 K, so in a crystal that hydrogen reduces easily the true formation energy is higher. With the Fermi level less than 0.03 eV above the valence-band top its energy is below zero, so it would form until it had pushed the Fermi level back."]}, "run_times": {"this_property": ["Our DFT code, r²SCAN single point (4 atoms, 144 k-points): 6 s on 4 vCPUs (AMD EPYC).", "Our DFT code, HSE06 single point (4 atoms, 144 k-points): 11 s on 16 vCPUs (AMD EPYC).", "Our DFT code, r²SCAN single point with band energies (4 atoms, 243 k-points, bands at 4 k-points): 6 s on 4 vCPUs (AMD EPYC).", "Our DFT code, r²SCAN DFPT Γ-point phonons, permittivity and Born charges with their ground state (4 atoms, 196 k-points, further k-points of its own for the field's response): 20 s on 4 vCPUs (AMD EPYC).", "pydefect, finite-size charge corrections, 15 runs: 2 to 4 s each on 4 vCPUs (AMD EPYC), summing to 41 s.", "Its runs, timed or not, include those on the perfect crystal, and any on an element, but not those behind its hull of competing phases."]}}